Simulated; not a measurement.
{"formula": "Ga4SnS7", "space_group": "Pc", "property": "relaxed structure and ground state", "method": {"name": "optB88-vdW", "program": "VASP 6.6.1", "in_general": "The crystal is relaxed with density functional theory in VASP, a plane-wave PAW code, using optB88-vdW, a nonlocal van der Waals functional, with spin. DFT starts from a learned potential's guess (PET-MAD or PET-OMat) where that lies near the starting structure, and from the starting structure too where the guess goes far. A few collinear magnetic orders are tried wherever a moment survives, and the relaxation keeps the starting symmetry unless such an order lowers it. All this is at 0 K, for perfectly ordered crystals, without zero-point energy, spin–orbit coupling or a Hubbard U. VASP gives the energies, forces and stresses, and our own optimiser moves the atoms and the cell, with the stress corrected for the finite cutoff."}, "structure": {"cell": {"a": 7.333, "b": 6.417, "c": 12.546, "beta": 106.67}, "sites": [["Ga", "2a", 0, 0.0618, 0], ["Ga", "2a", 0.2522, 0.424, 0.509], ["Ga", "2a", 0.3749, 0.2466, 0.2436], ["Ga", "2a", 0.5066, 0.0745, 0.0022], ["Sn", "2a", 0.8478, 0.3795, 0.198], ["S", "2a", 0.0921, 0.0662, 0.1935], ["S", "2a", 0.2151, 0.2438, 0.9258], ["S", "2a", 0.3785, 0.4157, 0.6947], ["S", "2a", 0.4859, 0.2657, 0.4391], ["S", "2a", 0.6102, 0.0588, 0.1952], ["S", "2a", 0.7325, 0.2668, 0.9548], ["S", "2a", 0.9598, 0.2746, 0.4377]], "relaxed_in": "optB88-vdW", "starting_structure": "a measured one from the Crystallography Open Database", "before_relaxation": {"space_group": "Pc", "cell": {"a": 7.269, "b": 6.361, "c": 12.408, "beta": 106.56}, "sites": [["Ga", "2a", 0, 0.0627, 0], ["Ga", "2a", 0.2514, 0.4225, 0.5097], ["Ga", "2a", 0.3738, 0.2488, 0.2437], ["Ga", "2a", 0.5075, 0.0757, 0.0021], ["Sn", "2a", 0.8498, 0.3801, 0.1976], ["S", "2a", 0.0915, 0.0692, 0.1931], ["S", "2a", 0.2169, 0.2449, 0.9285], ["S", "2a", 0.368, 0.4135, 0.6951], ["S", "2a", 0.4828, 0.2634, 0.4391], ["S", "2a", 0.6094, 0.0647, 0.1948], ["S", "2a", 0.7327, 0.2652, 0.9536], ["S", "2a", 0.9613, 0.2716, 0.4375]]}}, "values": {"volume_Å3_per_atom": 23.57, "density_g_per_cm3": 3.65, "formation_energy_eV_per_atom": -0.709, "band_gap_eV": 2.21, "least_direct_gap_eV": 2.39, "magnetic_order": "none"}, "measured": ["Measured at an unlisted temperature: a = 7.269 Å, b = 6.361 Å, c = 12.408 Å and β = 106.56° (Luo et al., Chemistry of Materials, 2014; COD 4001920). The relaxed volume is 2.8% larger. In the measured cell, the relaxed fractional coordinates put every atom within 0.08 Å of its measured place."], "notes_on_the_results": {"notes": ["Relaxed Ga₄SnS₇: space group Pc, 24 atoms in the primitive cell, 23.57 Å³ per atom, 3.65 g/cm³", "Neighbours: Ga1, Ga2, Ga3 and Ga4 have 4 S at 2.25 to 2.37 Å [GaS₄ tetrahedron, angles 102 to 119°]. Sn has 4 S at 2.69 to 3.01 Å [SnS₄, all to one side, with angles of 78 to 153°]. S1, S5, S6 and S7 have 2 Ga at 2.28 to 2.33 Å (102 to 105° apart) and 1 Sn at 2.69 to 3.01 Å. S2 and S4 have 3 Ga at 2.31 to 2.37 Å. S3 has 2 Ga at 2.25 Å (103° apart). The shortest Ga–Ga distance is 3.52 Å and Ga–Sn 3.55 Å.", "Formation energy: −0.709 eV per atom, from α-Ga (space group Cmce), grey Sn (space group Fd-3m) and orthorhombic S₈ (space group Fddd).", "Magnetism: no moments survive from a start with parallel spins.", "Band gap (optB88-vdW): 2.21 eV, indirect, from the zone-boundary point k = (0.5, 0, 0) to Γ. The least direct gap is 2.39 eV, at Γ. Here k is in the reciprocal axes of the conventional cell."]}, "run_times": {"this_calculation": ["The learned potential PET-MAD, first guess at the structure, which DFT may not use (24 atoms): 11 s on 4 vCPUs (AMD EPYC).", "VASP, optB88-vdW single point, 2 runs (24 atoms): 1.9 min (12 k-points, spin-polarised, light settings) and 3.4 min (36 k-points) on 32 vCPUs (AMD EPYC).", "The learned potential PET-OMat, finite-difference Hessian to precondition DFT's relaxation (24 atoms): 15 s on 4 vCPUs (AMD EPYC).", "VASP, optB88-vdW relaxation (24 atoms, 12 k-points, 3 steps): 2.6 min on 32 vCPUs (AMD EPYC).", "VASP, optB88-vdW single point with band energies (24 atoms, 18 k-points, bands at 90 k-points): 5.4 min on 32 vCPUs (AMD EPYC).", "Together these used 7.1 vCPU-hours."]}}